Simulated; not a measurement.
{"formula": "Ba2Au7Sb", "space_group": "P-4m2", "property": "plasma frequency and Fermi velocity", "method": {"name": "r²SCAN", "program": "The DFT code and BoltzTraP2 26.3.1", "known_error": "In our tests on 28 metals, its plasma frequencies missed the measured ones by 13% in the median and were mostly too high, most of all in the magnets Fe and FeSn, at 1.7 and 2.6 times the measured."}, "notes": ["BoltzTraP2 interpolated the bands from 216 irreducible k-points. The sums over the Fermi surface are at 300 K, without spin–orbit coupling. The plasma frequency is Drude's, unscreened. All electrons are taken to have one mean free path λ, which isn't calculated. Correlations that make electrons heavier are left out."], "caution": "The crystal's structure or ground state is in some doubt; see the notes after the results.", "structure": {"cell": {"a": 4.543, "c": 12.01}, "sites": [["Ba", "2g", 0, 0.5, 0.2386], ["Au", "1a", 0, 0, 0], ["Au", "1b", 0.5, 0.5, 0], ["Au", "1c", 0.5, 0.5, 0.5], ["Au", "2g", 0, 0.5, 0.6406], ["Au", "2g", 0, 0.5, 0.8634], ["Sb", "1d", 0, 0, 0.5]], "relaxed_in": "r²SCAN", "starting_structure": "a calculated one from the Alexandria database"}, "values": {"plasma_frequency_eV": 3.68, "rms_fermi_velocity_1e5_m_per_s": 6.48, "resistivity_times_mean_free_path_1e-16_ohm_m2": 25.1, "lowest_plasma_frequency_eV": 2.1, "highest_plasma_frequency_eV": 4.25, "resistivity_times_mean_free_path_along_best_axis_1e-16_ohm_m2": 19.3, "resistivity_times_mean_free_path_along_worst_axis_1e-16_ohm_m2": 64.3}, "ground_state": {"method": "r²SCAN", "program": "dft", "energy_above_hull_meV_per_atom": 85, "magnetic_order": "none"}, "notes_on_the_results": {"notes": ["The plasma frequency is 4.25 eV in the ab plane and 2.10 along c, with a root mean square of 3.68. On their own k-mesh, these sums have 0.31 states per eV and atom at the Fermi level.", "The resistivity times λ is 19.3 × 10⁻¹⁶ Ω m² in the ab plane and 64.3 along c, with a harmonic mean of 25.1.", "The remaining notes are on the crystal's structure and ground state.", "Started from a learned potential's guess instead, DFT relaxes the crystal into another form, with space group P-4m2 and 25.32 Å³ per atom, which is 3 meV per atom lower."]}, "run_times": {"this_property": ["r²SCAN single point with band energies (10 atoms, 196 k-points, bands at 42 k-points): 45 s on 4 vCPUs (Intel Xeon).", "r²SCAN single point with band energies, 4 runs (10 atoms, 196 k-points): from 30 s (bands at 93 k-points) to 80 s (bands at 320 k-points) on 16 vCPUs (Intel Xeon), summing to 3.1 min.", "BoltzTraP2, band interpolation and Boltzmann transport, 3 runs (10 atoms, 7 bands): from 4 s (216 irreducible k-points) to 5 s (93 irreducible k-points) on 4 vCPUs (Intel Xeon), summing to 14 s.", "Together these used 53 vCPU-minutes."]}}